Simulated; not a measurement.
{"formula": "GdTiO3", "space_group": "Pnma", "property": "barrier to an ion's migration", "of": {"ion": "O", "charge": -2, "mechanism": "interstitial", "path": "the easiest"}, "method": {"name": "r²SCAN+U (U = 1.4 eV on Ti) in a supercell, on paths from nudged elastic bands in the learned potential PET-OMat", "program": "The DFT code, with UPET 0.3.1 and ASE 3.30 for the paths", "known_error": "For insulators' own interstitials we have compared only four barriers with measurements, and plain r²SCAN was 0.2 to 0.4 eV too low for F in three fluorites, and 0.06 for Ag in AgBr; none of those tests was on a magnet."}, "notes": ["The barrier is the least energy, above the lowest form of one isolated interstitial, at which the hops that were found join into an endless path. The energy to make the interstitial, its binding to other defects, and zero-point motion are left out.", "The potential's own figures, the hops' lengths and the size corrections come from structures that the learned potential PET-OMat relaxed and DFT didn't. The potential was trained on PBE, and has no notion of charge.", "Each energy has its own size correction, for the strain between the defect and its periodic copies, which the potential finds in a cell of 320 atoms.", "PET-OMat takes no spins as input, and learned mostly from parallel ones.", "An element's sites are numbered in the order in which the structure lists them.", "The search follows a limited number of forms and hops, and can miss a lower path.", "Fixed settings of the search for hops, unless a run says otherwise: BFGS relaxes the defect's forms to 0.015 eV/Å or for 150 steps, whichever comes first. Each hop is first relaxed halfway along, in up to 5 of the roomiest ways past the atoms in between. Only hops that may bear on a barrier, and a few more, get a band, by one of those ways. Another way gets one only if its middle lies below that band's top, so a lower way can be missed. A band starts with 5 to 9 images between its ends, and has springs of 1 eV/Å² and the improved tangent. FIRE moves it to 0.3 eV/Å or for 25 steps, and then, with its top image climbing and looser limits for the others, to 0.04 eV/Å or for 80 steps. A band that passes a resting place is split there. A top image that hasn't settled is then moved on its own, by BFGS. A hop is given up if its ends relax to other places, if over 0.12 eV/Å is left on its top image, or if an atom jumps over 2.2 Å between images. In a larger cell BFGS relaxes each form and saddle to 0.01 eV/Å or for 110 steps, with a saddle kept from moving along its band. Any band still running 120 minutes into the search is stopped, and so is any relaxation at 180 minutes.", "Fixed settings of DFT's correction of a hop: it takes up to 10 quasi-Newton steps, which start from the potential's force constants and move no atom over 0.2 Å. They end once the next is predicted to change the energy by under 0.02 eV, or 0.06 after the last that is allowed, and that change is added. A saddle whose first forces reach 0.15 eV/Å (rms) is also tested by a step off it, if any step is left.", "The remaining notes are on the crystal's structure and ground state.", "In our tests on oxides, the gap in r²SCAN with a U missed measured ones by 0.5 eV on average, and was about as often too wide as too narrow.", "r²SCAN+U can choose the wrong magnetic order, or give one to a crystal that really has none."], "caution": "The crystal's structure or ground state is in some doubt; see the notes after the results.", "structure": {"cell": {"a": 5.747, "b": 7.658, "c": 5.39}, "sites": [["Gd", "4c", 0.0733, 0.25, 0.4778], ["Ti", "4a", 0, 0, 0], ["O", "4c", 0.4643, 0.25, 0.6157], ["O", "8d", 0.1921, 0.5551, 0.6933]], "relaxed_in": "r²SCAN+U (U = 1.4 eV on Ti)", "starting_structure": "a calculated one from the Materials Project"}, "values": {"barrier_eV": 0.46, "path_crosses_the_crystal": "along c", "hops_calculated_in_DFT": [{"between": "form B and form B", "atoms_move_by_Å": [1.73, 1.63], "saddle_above_the_lowest_form_eV": 0.46}], "energy_above_the_lowest_form_eV": {"form A": 0.0, "form B": 0.16}, "neighbours_of_the_ion_that_moves_farthest": {"at_the_limiting_saddle": "1 Ti at 2.00 Å and 2 Gd at 2.18 to 2.25 Å", "nearest_other_atom_there": "O at 2.34 Å", "nearest_Ti_there_had_they_not_moved": "2.20 Å"}, "size_correction_in_the_barrier_eV": -0.04, "by_the_learned_potential_alone": {"barrier_eV": 0.43, "energies_along_the_limiting_hop_without_size_correction_eV": [0.09, 0.21, 0.28, 0.38, 0.47, 0.23, 0.09], "limiting_hop_bows_by_Å": 0.1}}, "ground_state": {"method": "r²SCAN+U", "program": "dft", "energy_above_hull_meV_per_atom": 0, "magnetic_order": "ferrimagnetic"}, "notes_on_the_results": {"notes": ["The supercell has 80 atoms and repeats every 10.8 Å, with the crystal's lattice held. The interstitial is made by adding O²⁻, against a uniform background charge, so no polaron goes with it.", "As the potential relaxes it, without DFT, the interstitial can rest in several forms. Form A is at (0.15, 0.25, 0.12), with 2 Ti at 1.98 Å and 2 Gd at 2.24 to 2.33 Å. Form B, which is 0.06 eV higher, is at (0.11, 0.01, 0.40), with 2 Ti at 2.01 Å and 2 Gd at 2.21 to 2.27 Å. Form C, which is 0.29 eV higher, is a pair of O atoms 2.30 Å apart, in place of one on a site of O1. Form D, which is 0.32 eV higher, is a pair of O atoms 2.18 Å apart, in place of one on a site of O1.", "The supercell's net moment is 96.0 μB with the interstitial at rest, and 96.0 at the saddle. Each was started from one pattern of spins, and other states of the spins or orbitals, which weren't searched, could shift the barrier.", "On the potential's interstitial and saddle, r²SCAN+U found forces of 0.33 eV/Å (rms). Relaxing them in r²SCAN+U moved atoms by up to 0.10 Å. That took 2 steps for the interstitial and 3 steps for the saddle.", "Of 16 candidate hops, the potential has a finished band for 13. With no correction for the cell's size, it has the limiting hop's top at 0.47 eV. The lowest hops that this calculation left to the potential are one from form A to form D, in which 2 atoms move together, by 1.36 and 0.80 Å, with its top at 0.41 eV; one from form A to form C, in which 2 atoms move together, by 1.50 and 0.97 Å, at 0.52 eV; one from form B to form B, in which 2 atoms move together, by 1.84 and 1.63 Å, at 0.63 eV. Those with no finished band include one from form A to form B, in which 2 atoms move, by 1.78 and 1.73 Å, whose roughly relaxed middle lies at 0.50 eV.", "No barrier is given for all three directions, since the search in the learned potential failed to reach the saddle of a hop that may decide the barrier.", "In the supercell the potential has 0.47 eV for the saddle that limits its own easiest path, and on the same structures, with no atom moved, a second potential, MACE-MPA-0, has 0.37 eV.", "The remaining notes are on the crystal's structure and ground state.", "The lowest calculated mixture of competing phases rests on the fitted energy of Ti, with which that metal's compounds are usually off by 0.1 eV for each of its atoms, and seldom by over 0.3. Alloys and other metal-rich compounds of Ti are left out in r²SCAN+U, and one of them might lower the mixture."]}, "run_times": {"this_property": ["The learned potential PET-OMat, relaxations and nudged elastic bands for an interstitial's hops, then single points of the smaller cell in MACE-MPA-0 (81 atoms, at least 13 paths, minima and saddles relaxed again with 321 atoms): 16 min on 16 vCPUs (Intel Xeon).", "The learned potential PET-OMat, finite-difference Hessian to precondition DFT's steps, 3 runs (81 atoms): 63 to 72 s each on 4 vCPUs (AMD EPYC), summing to 3.4 min.", "r²SCAN+U single point, 11 runs (81 atoms, 1 k-point, spin-polarised, charged cell): 71 s to 2.1 min each on 4 vCPUs (AMD EPYC), summing to 20 min.", "Together these used 5.7 vCPU-hours."]}}